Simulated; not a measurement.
{"formula": "Ba4AgI2Br", "space_group": "P2/m", "property": "relaxed structure and formation energy", "method": {"name": "r²SCAN+rVV10", "program": "dft"}, "notes": ["A learned potential took the relaxation's first steps, and DFT finished it. No distortion of lower symmetry was looked for, except any that an order of spins or orbitals brings, so the crystal may be unstable against one.", "The values with spin–orbit coupling rest on a further run, with no atom moved and the spins started along c. All the others leave it out.", "The hull is built from a list of measured and predicted phases of these elements, in the same method. Most of those were relaxed by a learned potential and then loosely by DFT, which in a few left the potential's cell as it was.", "In our tests the cohesive energies of 22 transition metals missed by 0.4 eV per atom on average, and a compound carries its elements' errors in proportion.", "The states at the Fermi level are averaged over about 0.1 eV.", "A label such as Ba1 counts that element's sites, in the structure's order.", "Our list of phases has no other structure of this formula, so none was compared.", "Without a U, r²SCAN+rVV10 can turn an insulating oxide or halide with moments into a metal.", "r²SCAN+rVV10 can give a metal moments that are too large, or that the real one lacks, and can choose the wrong order."], "values": {"formation_energy_eV_per_atom": -1.311, "energy_above_hull_meV_per_atom": 35, "cohesive_energy_eV_per_atom": 3.37, "band_gap_eV": 0.0, "states_at_fermi_level_per_eV_per_atom": 0.51, "unenhanced_sommerfeld_coefficient_mJ_per_K2_per_mol_of_atoms": 1.2, "density_g_per_cm3": 5.07, "volume_Å3_per_atom": 40.6, "magnetic_order": "antiferromagnetic", "kind_of_order_is_decided_in_this_method": true, "net_moment_μB_per_formula_unit": 0.0, "formation_energy_with_spin_orbit_eV_per_atom": -1.304, "band_gap_with_spin_orbit_eV": 0.0, "states_at_fermi_level_with_spin_orbit_per_eV_per_atom": 0.51, "dimensions_of_bonding": 3, "is_polar": false, "nearest_neighbours_Å": {"Ag–Ba": 3.28, "Ba–Br": 3.35, "Ba–I": 3.53}, "neighbours": {"Ag": "6 Ba (4 at 3.28 and 2 at 3.33 Å) [octahedron]", "Ba1": "1 Ag at 3.33 Å, 2 Br at 3.35 Å and 3 I (2 at 3.53 and 1 at 3.58 Å)", "Ba2": "2 Ag at 3.28 Å, 1 Br at 3.38 Å and 3 I (1 at 3.54 and 2 at 3.60 Å)", "I1": "6 Ba (4 at 3.53 and 2 at 3.54 Å)", "I2": "6 Ba (2 at 3.58 and 4 at 3.60 Å)", "Br": "6 Ba (4 at 3.35 and 2 at 3.38 Å)"}, "lowest_mixture_of_other_formulas": [{"formula": "BaIBr", "space_group": "Pnma", "share_of_atoms": 0.375, "formation_energy_eV_per_atom": -2.372, "structure_is_from": "the Materials Project"}, {"formula": "Ba2Ag2I", "space_group": "R-3m", "share_of_atoms": 0.312, "formation_energy_eV_per_atom": -0.83, "structure_is_from": "Alexandria"}, {"formula": "Ba", "share_of_atoms": 0.219}, {"formula": "BaI2", "space_group": "Pnma", "share_of_atoms": 0.094, "formation_energy_eV_per_atom": -2.096, "structure_is_from": "the Materials Project"}], "energy_above_that_mixture_meV_per_atom": 35}, "structure": {"cell": {"a": 8.341, "b": 4.68, "c": 8.741, "beta": 107.87}, "sites": [["Ag", "1a", 0, 0, 0], ["Ba", "2m", 0.2528, 0, 0.7706], ["Ba", "2n", 0.2333, 0.5, 0.223], ["I", "1f", 0, 0.5, 0.5], ["I", "1g", 0.5, 0, 0.5], ["Br", "1e", 0.5, 0.5, 0]], "relaxed_in": "r²SCAN+rVV10", "before_relaxation": {"source": "a calculated one from the Alexandria database", "space_group": "P2/m", "cell": {"a": 8.524, "b": 4.725, "c": 8.942, "beta": 107.55}, "sites": [["Ag", "1a", 0, 0, 0], ["Ba", "2m", 0.2539, 0, 0.7711], ["Ba", "2n", 0.2286, 0.5, 0.2197], ["I", "1f", 0, 0.5, 0.5], ["I", "1g", 0.5, 0, 0.5], ["Br", "1e", 0.5, 0.5, 0]]}}, "notes_on_the_results": {"notes": ["Through its 3 I and 2 Br, Ba1 shares edges with 8 Ba, and corners with 9 Ba (Ba–Br/I–Ba 83 to 180°). Through its 3 I and 1 Br, Ba2 shares edges with 5 Ba, and corners with 10 Ba (Ba–Br/I–Ba 81 to 180°). That count leaves out Ag.", "The formation energy is relative to fcc Ag, bcc Ba, solid I₂ and solid Br₂."], "on_the_method": {"known_error": "On compounds with a large volume per atom in our tests, it missed measured formation enthalpies by 0.06 eV per atom and volumes by 1.7% on average. Its competing phases and elements may have used any of our builds. Put on one zero, their energies agreed within 0.13 meV per atom in nine of ten, but about one magnetic run in fifty ended in another state."}}, "run_times": {"relaxation_and_ground_state": ["The learned potential PET-MAD, first guess at the structure, which DFT may not use (8 atoms): 10 s on 4 vCPUs (AMD EPYC).", "r²SCAN+rVV10 single point, 2 runs (8 atoms): 24 s (140 k-points, light settings) and 51 s (32 k-points, spin-polarised) on 4 vCPUs (Intel Xeon).", "r²SCAN+rVV10 single point, 7 runs (spin-polarised, light settings): from 6 s (8 atoms, 144 k-points) to 30 s (16 atoms, 70 k-points) on 16 vCPUs, summing to 2.1 min.", "r²SCAN+rVV10 relaxation, 4 runs (spin-polarised): from 19 s (16 atoms, 60 k-points, 5 steps) to 45 s (16 atoms, 144 k-points, 2 steps) on 16 vCPUs, summing to 2.1 min.", "r²SCAN+rVV10 single point with band energies (16 atoms, 144 k-points, bands at 126 k-points, spin-polarised): 38 s on 16 vCPUs (AMD EPYC).", "r²SCAN+rVV10 single point with density of states (16 atoms, 36 k-points, 288-point k-mesh for the density of states, spin-polarised): 82 s on 16 vCPUs (Intel Xeon).", "r²SCAN+rVV10+SOC single point with density of states (16 atoms, 36 k-points, 288-point k-mesh for the density of states): 6.6 min on 16 vCPUs (Intel Xeon).", "Together these used 3.5 vCPU-hours."]}}